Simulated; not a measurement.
{"material": "amorphous Ge₄₀S₆₀", "family": "infrared chalcogenide glasses", "design": {"base": "S", "second": "Ge", "second_percent": 40, "third": null, "third_percent": 0, "fourth": null, "fourth_percent": 0}, "nominal_atomic_percent": {"Ge": 40.0, "S": 60.0}, "method": "A learned potential (a NEP) cooled 6 melts of about 100 atoms (starting temperature 1200 K) at 0.7 K/ps, under 0.3 GPa, and another, PET-MAD, annealed them. r²SCAN+rVV10 then relaxed each glass's atoms and volume at 0 K. The melts were cooled under a load, which was chosen to bring six trial glasses near their measured densities. So fast a quench leaves more disorder than a real glass has, and the composition may really crystallise or unmix. VASP then calculated the cells in r²SCAN+rVV10 at one k-point, without spin. A cell counts as relaxed if no force is over 0.15 eV/Å. A learned potential proposes how the ions follow a strain or a field, and directions in which it slides are pinned. That can leave one cell's modulus a fifth too high. The moduli are Voigt's averages, an upper bound. Neighbours are counted within 0.4 Å of the sum of their covalent radii but not across four-membered rings, and their means are over the atoms. The mean bond length averages each kind of bond's median. The formation energy is from the elements' crystals and molecules, whose runs had their own cutoff and k-meshes, with no correction. The electrons' responses are plain r²SCAN's. The spectrum is of independent electrons on a finer mesh, with the empty bands raised by HSE06's shift. Tauc's line is fitted where α is 100,000 to 400,000 per cm. The index is at 1550 nm, from that spectrum alone. The index leaves out the defects' absorption, below the Tauc gap or under 0.25 eV in r²SCAN. A nearly gapless cell's index can be a fifth from the others'.", "check_against_measurements": {"summary": "Against measurements on chalcogenide films and glasses, this method's mean error, and its root-mean-square error in a change, were: density 3% low and 4% (32 cases, and 1 with no value); Young's modulus 14% low and 20% (32 cases); index 7% high and 11% (18 cases); dielectric constant κ 4% high and 24% (8 cases, and 2 with no value); Tauc gap 22% low and 29% (27 cases). Over amorphous materials of all sorts, they were 1% high and 2% for 50 bond lengths, and 1% high and 13% for 53 coordination numbers. Between like materials the Tauc gap did no better than predicting no change. There were too few cases to judge dielectric constant κ. No formation energy or thermal conductivity was compared.", "properties": {"density": {"bar": "met", "least_change_taken_as_resolved": "10%"}, "Young's modulus": {"bar": "missed, with an error in a change of 20%, against a bar of 13% and 44% for predicting no change", "least_change_taken_as_resolved": "22%"}, "refractive index": {"bar": "missed, with an error in a change of 11%, against a bar of 3.5% and 22% for predicting no change", "least_change_taken_as_resolved": "13%"}, "mean bond length": {"bar": "missed, with an error in a change of 2.7% among films, against a bar of 2% and 22% for predicting no change", "least_change_taken_as_resolved": "4%"}, "mean coordination number": {"bar": "missed, with an error in a change of 13% (15% among films), against a bar of 10% and 69% for predicting no change", "least_change_taken_as_resolved": "17%"}}, "failed": {"Tauc gap, between like materials": "an error in a change of 29%, against a bar of 9% and 24% for predicting no change"}}, "remarks": ["Tauc's line is fitted to the cells' mean r²SCAN spectrum of independent electrons, raised by that much, where α is 100,000 to 400,000 cm⁻¹."], "density_g_per_cm3": {"mean": 3.14, "standard_error": 0.02, "cells": 6}, "youngs_modulus_gpa": {"mean": 25.517, "standard_error": 0.934, "cells": 5}, "refractive_index": {"mean": 2.443, "standard_error": 0.018, "cells": 4}, "static_dielectric_constant": {"mean": 10.092, "standard_error": 0.349, "cells": 4}, "tauc_gap_ev": {"mean": 1.69, "standard_error": 0.105, "cells": 4}, "mean_coordination": {"mean": 2.753, "standard_error": 0.012, "cells": 6}, "mean_bond_length_angstrom": {"mean": 2.272, "standard_error": 0.002, "cells": 6}, "formation_energy_ev_per_atom": {"mean": -0.247, "standard_error": 0.002, "cells": 6}, "reuss_lower_bound_on_youngs_modulus_gpa": 23.347, "neighbours": {"Ge": {"Ge": {"number": 0.517, "median_distance_angstrom": 2.546}, "S": {"number": 3.183, "median_distance_angstrom": 2.25}}, "S": {"Ge": {"number": 2.122, "median_distance_angstrom": 2.25}}}, "spectrum": {"note": "Near and below the gap it includes the defect states that so fast a quench leaves.", "photon_energy_ev": [0.7, 1.2, 1.7, 2.2, 2.7, 3.2, 3.7, 4.2, 4.7], "epsilon_2": [0.0, 0.0, 0.335, 1.012, 2.029, 2.984, 3.865, 5.08, 5.92]}, "notes_on_the_results": {"remarks": ["Cell 6 gave no elastic constants. They came out unstable, which this method's noise can cause.", "HSE06's highest filled and lowest empty levels at Γ, which may be a defect's, lie 1.81, 1.74, 1.56, 1.46 eV apart in the cells. It puts the six levels on each side of the gap 0.55 eV further apart, on average, than r²SCAN does.", "The cells' own indices are 2.409, 2.473, 2.414, 2.475, and those cells' mean density is 3.161 g/cm³."]}, "run_times": ["melt and quench on a learned NEP in LAMMPS, and an anneal on PET-MAD-S 1.6, 6 runs (100 atoms): 980 to 1,193 s each on 4 vCPUs (AMD EPYC).", "r²SCAN+rVV10 relaxation in VASP, 6 runs (100 atoms): 338 to 1,505 s each on 16 vCPUs (AMD EPYC, Intel Xeon).", "r²SCAN response to a field in VASP, 4 runs (100 atoms): 1,315 to 2,049 s each on 16 vCPUs (AMD EPYC, Intel Xeon).", "r²SCAN+rVV10 force constants in VASP, 4 runs (100 atoms): 537 to 907 s each on 16 vCPUs (AMD EPYC, Intel Xeon).", "r²SCAN+rVV10 elastic constants in VASP, 5 runs (100 atoms): 734 to 1,054 s each on 16 vCPUs (AMD EPYC, Intel Xeon).", "HSE06 levels in VASP, 4 runs (100 atoms): 111 to 272 s each on 16 vCPUs (AMD EPYC).", "r²SCAN optical spectrum in VASP, 4 runs (100 atoms): 460 to 781 s each on 16 vCPUs (AMD EPYC, Intel Xeon).", "r²SCAN+rVV10 elastic constants in VASP, with no result: 1,300 s on 16 vCPUs (AMD EPYC)."]}